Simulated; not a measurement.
{"material": "amorphous SiO₂/largely crystalline HfO₂ with an oxide layer of 50% Gd and 50% Ti", "family": "dipole layers between amorphous silica and largely crystalline hafnia", "design": {"dopant": "Gd", "codopant": "Ti", "share": 50}, "added_cations_1e14_per_cm2": {"Gd": 3.63, "Ti": 3.63}, "method": "Learned potentials made this structure. NEP89 quenched the two films, and PET-MAD relaxed them, and then, with every mass set to 25 u, melted the middle of the stack at 5000 K, held it at 3200 K for 4.5 ps, cooled it to 1400 K in 9 ps and then to 100 K, and relaxed it. r²SCAN in VASP at 420 eV (PAW, Γ point, dipole correction) then relaxed it for up to 12 steps, towards 0.12 eV/Å. Atoms tagged 0 stayed where the potentials put them, and those tagged 2 moved as one body. A threshold shift is the vacuum step of a blank, which is the same stack with a layer of HfO₂, less this stack's. The learned potential is poor for open 4f shells, so it melted Y in place of Gd, and only the DFT relaxation tells the two apart. There Gd is trivalent, with its 4f electrons held in the core, so their levels are left out of the gap. Our DFT code has no PAW file of Eu, Gd or Yb with 4f in the core, so VASP calculated these cells. The undoped ones are our DFT code's.", "check_against_measurements": "This method missed its check: for six elements, differences between mean shifts were 0.32 V off, where 0.25 was allowed and predicting no change gives 0.44. That supports a large change's direction, and not its size. The other quantities are unchecked. Measured with Gd alone, in other stacks: about −0.35 V from a cap of unknown dose, though +0.11 V without the gate's silicon overlayer (Caraveo-Frescas et al., Applied Physics Letters, 2012). Measured with Ti alone, in other stacks: about +0.25 V for 1 nm of its oxide (Maeng et al., Applied Physics Letters 96, 082905, 2010).", "limits": "There is no silicon channel, gate metal or fixed charge, and the layer was put at the interface by hand. The potentials have no explicit long-range electrostatics. PET-MAD's energies favour large dipoles more than r²SCAN's do, so it probably exaggerates differences between layers. The slab's free faces can set its gap. The melt's height is fixed by an assumed volume for each oxide, which the added thickness mostly repeats.", "note": "This is one small glass. Its step scatters from glass to glass by 0.6 to 1.2 V, depending on the layer, so only the mean of many is a prediction. A state's shares are of its weight inside VASP's PAW spheres, and another division would give other shares.", "zero_of_the_shifts": "The blank only adds HfO₂ to HfO₂, which should shift nothing, yet its vacuum step lies 0.26 ± 0.05 V from that of the stack with no layer, for an unknown cause. So the zero of these shifts is unsure by about that much, and those from the blank were mostly more negative than the measured ones.", "threshold_shift_of_all_cells_V": {"mean": -0.309, "standard_error": 0.072, "cells": 126, "mean_from_the_stack_with_no_layer": -0.04}, "r2SCAN": {"vacuum_step_hafnia_less_silica_eV": -1.325, "slab_gap_eV": 3.541, "highest_filled_state_shares": {"O": 0.92, "Si": 0.0, "Hf": 0.02, "Gd": 0.03, "Ti": 0.02}, "lowest_empty_state_shares": {"O": 0.1, "Si": 0.0, "Hf": 0.07, "Gd": 0.01, "Ti": 0.82}, "threshold_shift_V": -0.044, "largest_force_left_eV_per_angstrom": 0.216, "dopants": {"Gd": {"effective_coordination_number": 5.8, "oxygen_bond_angstrom": 2.329, "share_of_its_oxygens_on_Si": 0.43, "share_of_its_oxygens_on_Hf": 0.52}, "Ti": {"effective_coordination_number": 4.07, "oxygen_bond_angstrom": 1.861, "share_of_its_oxygens_on_Si": 0.25, "share_of_its_oxygens_on_Hf": 0.56}}, "Si_O_Si_bridges": 43, "oxygens_on_one_Si": 10, "O_O_bonds": 0}, "structure_from_the_learned_potentials": {"cell_angstrom": [10.5, 10.5, 29.0], "elements": "O O Si O O O O Si Si O O Si O O O Si O O Si Si Si O O Si O O O Si O O Si Si O O O O O Si Si O O O Si Si O O Si O O Si O O O O O O O O O Si O Si Si O O O O Si Si O O Si Hf O O O Hf Hf O O O Hf O Hf O Hf Hf O O Hf Hf O O O O Hf O O O O Hf Hf O Hf Hf O O O O O O O O O Hf Hf Hf Hf O O O O O Hf O O Hf O O O O Hf O O O Hf Hf O O O Hf O O O O O O Gd Gd Ti O Ti O O O Gd O Gd O O O O O O Ti Ti", "tags": "1000101110101100011011011111001100111011010100010001010111100101000010001122121211112122222221222112121221121122111212221221111111121222112212211111111111111111111111", "positions_angstrom": [[9.573, 1.492, 11.371], [0.514, 7.755, 8.036], [7.578, 5.099, 6.074], [5.448, 2.96, 7.428], [1.93, 8.134, 11.872], [6.96, 9.418, 5.857], [8.64, 5.711, 12.101], [0.874, 2.993, 11.119], [3.414, 0.072, 9.493], [1.35, 4.02, 5.49], [6.258, 9.794, 13.417], [0.034, 3.964, 6.474], [0.341, 9.842, 10.486], [4.86, 9.864, 9.703], [3.249, 5.728, 5.72], [6.077, 6.374, 8.328], [7.47, 6.648, 5.5], [9.97, 6.377, 9.875], [1.552, 9.688, 11.59], [3.808, 7.034, 6.484], [5.703, 5.66, 11.314], [7.439, 1.814, 16.344], [5.039, 7.69, 5.655], [5.841, 2.653, 11.714], [0.737, 5.83, 12.194], [1.038, 1.885, 9.931], [2.283, 3.898, 11.099], [7.657, 5.755, 13.397], [6.71, 7.757, 7.761], [0.316, 5.029, 7.666], [10.264, 0.821, 10.084], [7.294, 0.109, 12.526], [4.504, 6.445, 7.858], [2.979, 3.756, 7.561], [0.97, 2.637, 12.702], [7.224, 10.264, 10.902], [10.175, 4.001, 10.731], [4.164, 3.02, 8.385], [9.954, 5.507, 11.239], [8.165, 6.903, 14.428], [4.05, 3.232, 5.237], [2.053, 5.912, 9.38], [5.555, 2.891, 5.822], [1.52, 7.008, 12.972], [9.461, 0.794, 8.668], [3.743, 1.508, 8.794], [9.966, 0.881, 7.139], [5.774, 1.798, 10.337], [0.534, 10.145, 6.826], [2.902, 4.169, 5.97], [2.411, 9.718, 8.565], [6.197, 6.342, 9.933], [6.595, 4.036, 5.31], [6.242, 6.366, 12.7], [0.008, 2.388, 6.862], [6.328, 4.152, 11.336], [3.944, 8.756, 15.151], [4.628, 2.856, 12.776], [4.048, 5.772, 11.333], [0.559, 6.25, 8.676], [9.084, 4.483, 5.908], [6.185, 0.298, 9.768], [1.488, 8.949, 7.48], [4.289, 4.112, 9.558], [8.576, 0.774, 6.328], [6.12, 1.372, 5.647], [6.996, 5.216, 7.609], [7.029, 0.372, 6.583], [3.1, 5.009, 10.228], [2.605, 8.134, 6.594], [6.599, 0.377, 8.207], [6.583, 7.89, 6.137], [9.119, 0.535, 16.349], [0.229, 9.2, 19.898], [6.344, 5.624, 23.755], [1.426, 0.376, 21.949], [3.683, 3.889, 19.566], [2.536, 9.123, 22.231], [7.452, 3.95, 18.197], [9.202, 3.875, 21.75], [8.742, 10.454, 13.212], [2.429, 7.399, 15.655], [8.144, 0.376, 18.217], [9.235, 3.862, 19.548], [3.902, 2.126, 23.719], [1.467, 9.129, 18.237], [10.45, 0.373, 23.336], [3.956, 0.377, 21.755], [9.151, 2.126, 23.71], [2.539, 2.126, 22.24], [7.786, 5.624, 22.227], [9.149, 5.629, 23.706], [6.346, 9.119, 23.755], [2.871, 2.084, 20.151], [1.093, 2.124, 23.763], [5.201, 0.37, 23.34], [3.953, 3.873, 21.755], [8.418, 7.352, 18.074], [1.17, 8.806, 16.263], [6.672, 3.872, 21.948], [3.955, 7.213, 19.502], [5.2, 7.371, 23.333], [4.779, 2.518, 18.414], [5.2, 3.872, 23.341], [7.788, 2.123, 22.232], [7.997, 5.73, 20.087], [2.699, 5.661, 20.075], [1.423, 3.874, 21.949], [5.833, 7.783, 19.212], [3.004, 9.125, 19.973], [9.2, 7.373, 21.744], [6.672, 0.372, 21.945], [0.039, 5.456, 19.833], [10.082, 1.47, 14.923], [6.77, 1.989, 18.322], [10.448, 3.874, 23.338], [7.071, 9.014, 18.224], [2.536, 5.626, 22.233], [1.092, 5.626, 23.757], [9.204, 0.378, 21.748], [5.816, 0.192, 19.127], [3.95, 7.371, 21.749], [6.345, 2.12, 23.759], [3.954, 0.474, 19.594], [7.826, 2.161, 20.074], [5.849, 9.724, 16.678], [9.59, 0.418, 19.674], [5.026, 5.36, 19.113], [2.743, 6.272, 13.806], [3.102, 7.603, 17.713], [8.393, 9.201, 16.09], [10.448, 7.373, 23.33], [8.135, 9.081, 20.059], [1.419, 7.374, 21.938], [3.903, 9.122, 23.705], [7.786, 9.123, 22.225], [6.798, 5.895, 18.329], [4.443, 4.053, 15.397], [6.67, 7.373, 21.938], [1.094, 9.121, 23.755], [9.599, 7.338, 19.735], [9.152, 9.124, 23.7], [3.901, 5.626, 23.71], [0.082, 0.145, 17.766], [7.375, 4.371, 14.118], [1.094, 10.355, 12.986], [0.704, 7.614, 14.209], [9.78, 7.418, 15.939], [6.384, 8.254, 14.934], [1.002, 5.287, 18.063], [3.103, 0.005, 17.765], [10.265, 1.065, 13.186], [4.432, 1.429, 15.726], [6.892, 1.766, 12.661], [1.182, 5.941, 16.297], [2.816, 3.927, 13.511], [2.538, 4.048, 17.916], [6.178, 2.736, 14.713], [10.152, 4.238, 17.721], [0.515, 7.288, 18.265], [2.801, 0.037, 10.996], [6.336, 6.944, 16.727], [10.365, 2.215, 19.702], [2.115, 2.936, 15.306], [4.194, 10.21, 16.25], [3.411, 3.007, 16.405]]}, "structure_after_r2SCAN": {"cell_angstrom": [10.5, 10.5, 29.0], "elements": "O O Si O O O O Si Si O O Si O O O Si O O Si Si Si O O Si O O O Si O O Si Si O O O O O Si Si O O O Si Si O O Si O O Si O O O O O O O O O Si O Si Si O O O O Si Si O O Si Hf O O O Hf Hf O O O Hf O Hf O Hf Hf O O Hf Hf O O O O Hf O O O O Hf Hf O Hf Hf O O O O O O O O O Hf Hf Hf Hf O O O O O Hf O O Hf O O O O Hf O O O Hf Hf O O O Hf O O O O O O Gd Gd Ti O Ti O O O Gd O Gd O O O O O O Ti Ti", "tags": "1000101110101100011011011111001100111011010100010001010111100101000010001122121211112122222221222112121221121122111212221221111111121222112212211111111111111111111111", "positions_angstrom": [[9.486, 1.478, 11.377], [0.514, 7.755, 8.036], [7.578, 5.099, 6.074], [5.448, 2.96, 7.428], [1.859, 8.179, 11.873], [6.96, 9.418, 5.857], [8.575, 5.841, 12.1], [0.774, 3.024, 11.118], [3.393, 0.08, 9.506], [1.35, 4.02, 5.49], [6.087, 9.852, 13.36], [0.034, 3.964, 6.474], [0.306, 9.857, 10.484], [4.842, 9.885, 9.72], [3.249, 5.728, 5.72], [6.077, 6.374, 8.328], [7.47, 6.648, 5.5], [9.956, 6.377, 9.862], [1.501, 9.738, 11.605], [3.808, 7.034, 6.484], [5.63, 5.687, 11.298], [7.152, 1.933, 16.321], [5.039, 7.69, 5.655], [5.766, 2.694, 11.682], [0.682, 5.85, 12.19], [0.96, 1.909, 9.947], [2.175, 3.932, 11.056], [7.556, 5.853, 13.372], [6.71, 7.757, 7.761], [0.316, 5.029, 7.666], [10.208, 0.826, 10.1], [7.184, 0.156, 12.536], [4.504, 6.445, 7.858], [2.979, 3.756, 7.561], [0.865, 2.668, 12.699], [7.189, 10.308, 10.912], [10.046, 4.016, 10.776], [4.164, 3.02, 8.385], [9.878, 5.543, 11.244], [7.961, 7.023, 14.411], [4.05, 3.232, 5.237], [2.05, 5.944, 9.353], [5.555, 2.891, 5.822], [1.402, 7.075, 12.969], [9.461, 0.794, 8.668], [3.743, 1.508, 8.794], [9.966, 0.881, 7.139], [5.748, 1.838, 10.305], [0.534, 10.145, 6.826], [2.902, 4.169, 5.97], [2.411, 9.718, 8.565], [6.162, 6.357, 9.93], [6.595, 4.036, 5.31], [6.135, 6.422, 12.669], [0.008, 2.388, 6.862], [6.28, 4.191, 11.33], [3.624, 8.894, 15.104], [4.519, 2.932, 12.706], [3.977, 5.781, 11.323], [0.559, 6.25, 8.676], [9.084, 4.483, 5.908], [6.166, 0.325, 9.762], [1.488, 8.949, 7.48], [4.253, 4.102, 9.573], [8.576, 0.774, 6.328], [6.12, 1.372, 5.647], [6.996, 5.216, 7.609], [7.029, 0.372, 6.583], [3.051, 5.008, 10.21], [2.605, 8.134, 6.594], [6.599, 0.377, 8.207], [6.583, 7.89, 6.137], [8.814, 0.67, 16.32], [-0.146, 9.329, 19.847], [5.954, 5.794, 23.672], [1.035, 0.546, 21.866], [3.332, 4.061, 19.51], [2.146, 9.293, 22.148], [7.087, 4.104, 18.154], [8.812, 4.044, 21.668], [8.616, 10.494, 13.26], [2.162, 7.525, 15.648], [7.83, 0.572, 18.196], [8.848, 4.053, 19.489], [3.512, 2.296, 23.636], [1.112, 9.261, 18.2], [10.06, 0.542, 23.253], [3.565, 0.547, 21.672], [8.761, 2.296, 23.628], [2.149, 2.296, 22.157], [7.396, 5.793, 22.144], [8.759, 5.798, 23.624], [5.956, 9.289, 23.673], [2.512, 2.252, 20.08], [0.703, 2.294, 23.68], [4.811, 0.54, 23.257], [3.563, 4.043, 21.673], [7.949, 7.513, 18.006], [0.898, 8.945, 16.215], [6.282, 4.041, 21.865], [3.61, 7.362, 19.473], [4.81, 7.541, 23.25], [4.442, 2.688, 18.384], [4.81, 4.042, 23.258], [7.398, 2.293, 22.15], [7.628, 5.889, 20.021], [2.313, 5.818, 19.992], [1.033, 4.044, 21.867], [5.449, 7.942, 19.005], [2.638, 9.297, 19.917], [8.81, 7.542, 21.661], [6.282, 0.542, 21.863], [-0.34, 5.638, 19.794], [9.892, 1.551, 14.942], [6.434, 2.161, 18.277], [10.058, 4.044, 23.256], [6.75, 9.254, 18.228], [2.146, 5.795, 22.15], [0.702, 5.796, 23.674], [8.814, 0.547, 21.665], [5.454, 0.369, 19.057], [3.56, 7.541, 21.666], [5.955, 2.29, 23.676], [3.587, 0.654, 19.53], [7.438, 2.345, 20.026], [5.52, 9.739, 16.645], [9.268, 0.583, 19.631], [4.666, 5.538, 19.127], [2.609, 6.381, 13.85], [2.728, 7.735, 17.71], [8.07, 9.356, 16.11], [10.057, 7.543, 23.248], [7.755, 9.254, 20.018], [1.029, 7.544, 21.856], [3.512, 9.292, 23.623], [7.396, 9.292, 22.142], [6.389, 6.051, 18.198], [4.199, 4.153, 15.344], [6.28, 7.543, 21.855], [0.704, 9.29, 23.673], [9.177, 7.47, 19.66], [8.762, 9.294, 23.618], [3.511, 5.796, 23.628], [-0.243, 0.27, 17.739], [7.307, 4.45, 14.07], [1.008, 10.412, 12.99], [0.518, 7.676, 14.162], [9.528, 7.577, 15.931], [6.066, 8.278, 14.883], [0.674, 5.455, 18.05], [2.763, 0.136, 17.724], [10.153, 1.112, 13.214], [4.174, 1.552, 15.736], [6.787, 1.814, 12.66], [0.923, 6.08, 16.288], [2.674, 4.032, 13.48], [2.214, 4.188, 17.861], [5.986, 2.886, 14.681], [9.78, 4.449, 17.67], [0.076, 7.455, 18.173], [2.758, 0.072, 11.002], [5.854, 6.695, 16.478], [9.971, 2.399, 19.619], [1.862, 3.055, 15.273], [3.877, 10.33, 16.222], [3.149, 3.14, 16.4]]}, "run_times": ["melt and quench of 2 cells with the learned potential PET-MAD, 64 runs (166 atoms): 3,699 to 5,642 s each on 4 vCPUs (AMD EPYC).", "r²SCAN relaxation in VASP, 128 runs (166 atoms): 1,316 to 18,866 s each on 16 vCPUs (AMD EPYC, Intel Xeon).", "HSE06 single point in VASP, 4 runs (166 atoms): 1,279 to 2,992 s each on 16 vCPUs (AMD EPYC, Intel Xeon)."]}